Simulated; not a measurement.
{"formula": "C10H24Cl2GeP2", "space_group": "C2/c", "property": "electric field gradients and quadrupole couplings", "method": {"name": "r²SCAN+rVV10", "program": "dft", "known_error": "In our tests on 74 crystals, 83 quadrupole couplings of various elements lay typically 10% from the measured ones, and within 25% four times in five, though small ones can be far off."}, "notes": ["The gradients are for atoms at rest. Vzz is the tensor's principal value of largest size. A coupling is the size of eQVzz/h, for the isotope's tabulated quadrupole moment Q (Stone, IAEA, INDC(NDS)-0833, 2021). A site's number counts its element's sites in the structure's order.", "Our tests had no ²H. Where water or a CH₃, NH₃ or NH₄ group turns, a measured coupling is an average, and can be far smaller.", "The remaining notes are on the crystal's structure and ground state.", "In a crystal of molecules, the gap in r²SCAN+rVV10 was typically 35 to 45% narrower than by G₀W₀ in our tests."], "caution": "Some of these results are doubtful; see the notes after them.", "structure": {"cell": {"a": 12.029, "b": 9.914, "c": 13.452, "beta": 114.04}, "sites": [["Ge", "4e", 0, 0.0073, 0.25], ["C", "8f", -0.001, 0.1818, 0.488], ["C", "8f", 0.0103, 0.348, 0.3101], ["C", "8f", 0.0164, 0.3105, 0.9567], ["C", "8f", 0.218, 0.2267, 0.2079], ["C", "8f", 0.2167, 0.3917, 0.8171], ["P", "8f", 0.0554, 0.1953, 0.1592], ["H", "8f", 0.0045, 0.2874, 0.6284], ["H", "8f", 0.0467, 0.3886, 0.5414], ["H", "8f", 0.0309, 0.4364, 0.17], ["H", "8f", 0.0522, 0.0989, 0.9969], ["H", "8f", 0.0943, 0.1511, 0.5185], ["H", "8f", 0.1073, 0.3488, 0.3642], ["H", "8f", 0.109, 0.3501, 0.9931], ["H", "8f", 0.1192, 0.3715, 0.7855], ["H", "8f", 0.2303, 0.3196, 0.1693], ["H", "8f", 0.2299, 0.4837, 0.7785], ["H", "8f", 0.2518, 0.0901, 0.0957], ["H", "8f", 0.2474, 0.2565, 0.7044], ["Cl", "8f", 0.2094, 0.0424, 0.4104]], "relaxed_in": "r²SCAN+rVV10", "starting_structure": "a measured one from the Crystallography Open Database"}, "values": {"sites": {"Ge": {"Vzz_1e21_V_per_m2": -15.0, "asymmetry": 0.98, "isotope": "73Ge", "quadrupole_coupling_size_MHz": 71.3, "highest_NQR_line_MHz": 10.9}, "C1": {"Vzz_1e21_V_per_m2": 1.32, "asymmetry": 0.55}, "C2": {"Vzz_1e21_V_per_m2": -1.01, "asymmetry": 0.95}, "C3": {"Vzz_1e21_V_per_m2": 1.22, "asymmetry": 0.27}, "C4": {"Vzz_1e21_V_per_m2": 1.12, "asymmetry": 0.77}, "C5": {"Vzz_1e21_V_per_m2": 1.12, "asymmetry": 0.49}, "P": {"Vzz_1e21_V_per_m2": -3.91, "asymmetry": 0.32}, "H1": {"Vzz_1e21_V_per_m2": 2.82, "asymmetry": 0.03, "isotope": "2H", "quadrupole_coupling_size_MHz": 0.195, "highest_NQR_line_MHz": 0.148}, "H2": {"Vzz_1e21_V_per_m2": 2.73, "asymmetry": 0.04, "isotope": "2H", "quadrupole_coupling_size_MHz": 0.189, "highest_NQR_line_MHz": 0.144}, "H3": {"Vzz_1e21_V_per_m2": 2.74, "asymmetry": 0.02, "isotope": "2H", "quadrupole_coupling_size_MHz": 0.189, "highest_NQR_line_MHz": 0.143}, "H4": {"Vzz_1e21_V_per_m2": 2.68, "asymmetry": 0.02, "isotope": "2H", "quadrupole_coupling_size_MHz": 0.185, "highest_NQR_line_MHz": 0.14}, "H5": {"Vzz_1e21_V_per_m2": 2.7, "asymmetry": 0.02, "isotope": "2H", "quadrupole_coupling_size_MHz": 0.186, "highest_NQR_line_MHz": 0.141}, "H6": {"Vzz_1e21_V_per_m2": 2.67, "asymmetry": 0.03, "isotope": "2H", "quadrupole_coupling_size_MHz": 0.184, "highest_NQR_line_MHz": 0.14}, "H7": {"Vzz_1e21_V_per_m2": 2.73, "asymmetry": 0.04, "isotope": "2H", "quadrupole_coupling_size_MHz": 0.189, "highest_NQR_line_MHz": 0.143}, "H8": {"Vzz_1e21_V_per_m2": 2.85, "asymmetry": 0.03, "isotope": "2H", "quadrupole_coupling_size_MHz": 0.197, "highest_NQR_line_MHz": 0.149}, "H9": {"Vzz_1e21_V_per_m2": 2.6, "asymmetry": 0.02, "isotope": "2H", "quadrupole_coupling_size_MHz": 0.18, "highest_NQR_line_MHz": 0.136}, "H10": {"Vzz_1e21_V_per_m2": 2.78, "asymmetry": 0.04, "isotope": "2H", "quadrupole_coupling_size_MHz": 0.192, "highest_NQR_line_MHz": 0.146}, "H11": {"Vzz_1e21_V_per_m2": 2.71, "asymmetry": 0.03, "isotope": "2H", "quadrupole_coupling_size_MHz": 0.187, "highest_NQR_line_MHz": 0.142}, "H12": {"Vzz_1e21_V_per_m2": 2.74, "asymmetry": 0.04, "isotope": "2H", "quadrupole_coupling_size_MHz": 0.189, "highest_NQR_line_MHz": 0.144}, "Cl": {"Vzz_1e21_V_per_m2": 9.58, "asymmetry": 0.05, "Vzz_axis": "towards a neighbouring Ge", "isotope": "35Cl", "quadrupole_coupling_size_MHz": 18.9, "highest_NQR_line_MHz": 9.46}}}, "ground_state": {"method": "r²SCAN+rVV10", "program": "dft", "energy_above_hull_meV_per_atom": 41, "magnetic_order": "none"}, "notes_on_the_results": {"notes": ["Among the atoms of Cl, Vzz lies along 2 different directions.", "By Löwdin's projections, Cl's p orbital along the axis of Vzz holds 1.73 electrons, and the two across it 1.93 each on average. These counts move charge from anions to cations, so they compare only between sites with like neighbours, and to about 0.03 electron. In our tests an imbalance of under 0.2 electron followed the gradient poorly.", "Where the asymmetry is near 1, Vzz's sign and axis say little."]}, "run_times": {"this_property": ["r²SCAN+rVV10 single point with electric field gradients (78 atoms, 63 k-points): 18 s on 16 vCPUs (AMD EPYC).", "r²SCAN+rVV10 single point (78 atoms, 63 k-points): 28 s on 16 vCPUs (AMD EPYC).", "Together these used 12 vCPU-minutes."]}}